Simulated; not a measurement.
{"formula": "BaCmF5", "space_group": "C2/c", "property": "refractive index and optical absorption", "method": {"name": "r²SCAN by independent particles, moved to HSE06's gap, without excitons, local fields, phonons or spin–orbit coupling", "program": "dft", "known_error": "We have no test on magnets, and in our tests on 54 other crystals with direct gaps over 1.2 eV, it missed the refractive index measured below the gap by 3% on average."}, "notes": ["In a magnet one shift for all transitions is crude, and those within an ion's own shell, which colour many such crystals, are missing. If p, d or f levels of Cm form a band edge, spin–orbit coupling mixes them, which can brighten a weak or forbidden transition, though not one that parity forbids, and can shrink the spread between polarisations. r²SCAN misplaces the f levels of Cm, so the transitions from or to them are unreliable.", "Spin–orbit coupling, which is left out, narrows the band gap by an estimated 0.87 eV, and may move the onsets by as much.", "The onsets share the error of HSE06's gap. We have no test on such magnets, and in our tests on four magnetic dioxides of actinides HSE06 missed the measured gap by 0.3 eV on average.", "The remaining notes are on the crystal's structure and ground state.", "Nearly all the compounds of Cm from which the hull is built are copies of like elements' compounds, so a missing competing phase is likelier than usual.", "The gap of a halide in r²SCAN is typically 25 to 35% too narrow, by our tests.", "With spin–orbit coupling a gap in r²SCAN is usually too narrow, so it needn't be nearer the real one than the gap without.", "r²SCAN can choose the wrong magnetic order, or give one to a crystal that really has none."], "structure": {"cell": {"a": 4.49, "b": 16.518, "c": 6.007, "beta": 92.72}, "sites": [["Ba", "4e", 0, 0.1753, 0.25], ["Cm", "4e", 0, 0.4245, 0.25], ["F", "4e", 0, 0.8766, 0.25], ["F", "8f", 0.0097, 0.3125, 0.0039], ["F", "8f", 0.2325, 0.4627, 0.5982]], "relaxed_in": "r²SCAN", "starting_structure": "a guess, made by putting other elements into another crystal's structure, with its cell estimated from like compounds, by learned potentials and a fit to DFT's volumes"}, "values": {"refractive_index_at_long_wavelengths": 1.57, "electronic_permittivity": 2.46, "refractive_index_at_589_nm": 1.58, "refractive_index_at_589_nm_by_polarisation": {"at 39° from a": 1.57, "at 42° from c": 1.58, "along b": 1.58}, "birefringence_at_long_wavelengths": 0.016, "birefringence_at_589_nm": 0.016, "abbe_number": 98, "onset_of_direct_absorption_at_1_per_μm_eV": 7.4, "onset_above_band_gap_eV": 0.16, "onset_of_direct_absorption_at_10_per_μm_eV": 8.7, "direct_absorption_at_589_nm_per_μm": 0, "efficiency_of_an_ideal_solar_cell_0.5_μm_thick_by_direct_absorption_percent": 0.0}, "ground_state": {"method": "r²SCAN", "program": "dft", "energy_above_hull_meV_per_atom": 20, "magnetic_order": "antiferromagnetic"}, "notes_on_the_results": {"notes": ["Every transition is moved up by 2.40 eV, which makes the least direct gap 7.24 eV, as in HSE06. That is also its band gap.", "The transition across r²SCAN's least direct gap is forbidden or nearly so: its Kane energy 2|p|²/m is under 0.01 eV. The first transition at that point whose mean Kane energy is 1 eV or more lies 3.02 eV higher.", "Some polarisation reaches 1 per μm at 7.27 eV, and at 7.43 eV all of them do, a spread of 0.16 eV. The first polarisation lies at 26° from c and the last along b, 90° apart. In between, the strongest absorption falls back to 0.25 per μm, at 7.36 eV.", "Up to 14 eV, the mean ε₂, smoothed by 0.1 eV, has peaks of 0.20 at 7.7 eV, 1.0 at 8.8 eV and 3.6 at 13.6 eV."]}, "run_times": {"this_property": ["HSE06 single point with band energies (28 atoms, 12 k-points, bands at 6 k-points, spin-polarised): 14 min on 16 vCPUs (Intel Xeon).", "r²SCAN single point with independent-particle optics, 2 runs (28 atoms, 120 k-points, spin-polarised): 1.8 min (1 k-point for the optics, 124 empty bands) and 2.6 h (160 empty bands, k·p interpolation between the k-points) on 16 vCPUs (Intel Xeon).", "Together these used 46 vCPU-hours."]}}